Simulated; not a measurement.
{"formula": "PuCCl", "space_group": "C2/m", "property": "one free layer's structure and bands, and the energy to peel it off the crystal", "method": {"name": "r²SCAN+rVV10", "program": "dft", "known_error": "Layers with moments or a Hubbard U are all but untested against measurement, and in our tests of r²SCAN+rVV10 on others its exfoliation energies lay within the wide scatter of measurements for three crystals and 35% under the one measurement for a fourth, and of gapless layers only graphene has been compared, whose work function it put 0.3 eV too low."}, "notes": ["The layer's values leave out spin–orbit coupling.", "The free layer keeps the order of spins that it has within the crystal, and no other was tried.", "Without a Hubbard U, r²SCAN can turn an insulating oxide or halide with moments into a metal, so the real layer may have a gap.", "With f moments and little or no gap, the free layer can settle with other f orbitals filled than the crystal has, which isn't checked directly, and which probably made an exfoliation energy about 75% too large in one test.", "The shortest contact between the crystal's layers is Cl–Cl.", "The layer was relaxed with about 14 Å of vacuum between its images, keeping its symmetry, and wasn't tested for distortions or unstable vibrations. Its cell is converged to about 0.3% by its stress, with any steps made between relaxations in fixed cells.", "The space group and the ground state are the bulk crystal's, as are the sizes of the errors in the later notes, though their warnings about the method hold for the layer too.", "The remaining notes are on the crystal's structure and ground state.", "A partly filled 5f shell has several states in r²SCAN, and a calculation can end in one that is up to 0.1 eV per atom above the lowest, with another gap and another ranking of the magnetic orders. In our tests, r²SCAN's volumes for metals with moments on plutonium ran from 6% too small to 10% too large.", "The ground state's moments on plutonium are the spins alone, without the orbital moments that spin–orbit coupling brings. The real moments on plutonium, and their order, may be quite different, and in many such metals they vanish.", "DFT can miss strong correlation in the 5f bands of plutonium, so the real states at the Fermi level may be quite different.", "The ground state's two gaps alone don't show whether spin–orbit coupling has inverted the bands.", "Without a U, r²SCAN+rVV10 can turn an insulating oxide or halide with moments into a metal.", "r²SCAN+rVV10 can give a metal moments that are too large, or that the real one lacks, and can choose the wrong order."], "caution": "Some of these results are doubtful; see the notes after them.", "values": {"exfoliation_energy_meV_per_Å2": 15.4, "exfoliation_energy_meV_per_atom": 33, "layer_band_gap_eV": 0.0, "layer_work_function_eV": 5.05, "layer_magnetic_order": "antiferromagnetic", "layer_thickness_between_outermost_nuclei_Å": 6.6, "layer_strain_when_freed_percent": 0.0, "layer_spacing_in_the_crystal_Å": 9.49, "shortest_contact_between_layers_Å": 3.61}, "structure": {"free_layer": {"layer_group_in_its_standard_setting": "c2/m11", "cell": {"a": 3.676, "b": 3.91, "gamma": 118.04}, "columns": ["element", "x", "y", "height_Å", "moment_within_its_sphere_μB"], "atoms": [["Pu", 0.8724, 0.7447, -1.524, -4.21], ["Pu", 0.1276, 0.2553, 1.524, 4.21], ["C", 0.578, 0.1561, -0.398, 0.04], ["C", 0.422, 0.8439, 0.398, -0.04], ["Cl", 0.2067, 0.4134, -3.301, 0.02], ["Cl", 0.7933, 0.5866, 3.301, -0.02]], "relaxed_in": "r²SCAN+rVV10"}, "bulk_crystal": {"cell": {"a": 6.901, "b": 3.676, "c": 9.511, "beta": 94.16}, "sites": [["Pu", "4i", 0.1437, 0, 0.1606], ["C", "4i", 0.4262, 0, 0.042], ["Cl", "4i", 0.1718, 0, 0.6528]], "relaxed_in": "r²SCAN+rVV10", "starting_structure": "a calculated one from the Alexandria database"}}, "ground_state": {"method": "r²SCAN+rVV10", "program": "dft", "energy_above_hull_meV_per_atom": 0, "magnetic_order": "antiferromagnetic"}, "notes_on_the_results": {"notes": ["The layer's bands touch or nearly do, so in this method any gap is under 0.05 eV.", "Another pattern of opposed spins may be lower in the crystal."]}, "run_times": {"this_property": ["r²SCAN+rVV10 single point, 7 runs (6 atoms, spin-polarised): from 46 s (225 k-points, cell with vacuum) to 6.2 min (1,575 k-points) on 16 vCPUs, summing to 25 min.", "r²SCAN+rVV10 relaxation in a fixed cell, 3 runs (6 atoms, 225 k-points, spin-polarised, cell with vacuum): from 58 s (3 steps) to 3.4 min (6 steps) on 16 vCPUs, summing to 5.6 min.", "r²SCAN+rVV10 single point with band energies, 2 runs (6 atoms, 225 k-points, spin-polarised, cell with vacuum): 66 s (bands at 251 k-points) and 87 s (bands at 24 k-points) on 16 vCPUs.", "Together these used 9.0 vCPU-hours."]}}